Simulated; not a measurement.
{"formula": "YPd6Au6", "space_group": "Immm", "property": "Bader charges", "method": {"name": "r²SCAN, with Bader's analysis of the density", "program": "our DFT code", "known_error": "In our tests on over 100 crystals, our DFT code's and VASP's mean charges of an element differed by 0.01 e in the median, and by about 0.3 e at most, in perchlorates, where our DFT code's match a calculation with all the electrons."}, "notes": ["Sites are numbered by element in the order of the structure's list, and are given only where an element's atoms differ by 0.05 e or more.", "A Bader charge is not an oxidation state: in a salt it's usually smaller, and in an alloy it also counts how the atoms share the space.", "Our own script averages the atoms' charges, and gives any maximum of the density on a bond between two like atoms of a non-metal or metalloid to those atoms.", "Electrons between the atoms, as in an electride, count as an atom's unless the density has a maximum there.", "The values leave out spin–orbit coupling."], "values": {"mean_charges_e": {"Y": 1.99, "Pd": -0.06, "Au": -0.28}, "charges_of_unlike_sites_e": {"Au1": -0.25, "Au2": -0.23, "Au3": -0.36}, "mean_basin_volumes_Å3": {"Y": 15.1, "Pd": 15.4, "Au": 20.2}}, "structure": {"cell": {"a": 5.4, "b": 9.128, "c": 9.291}, "sites": [["Y", "2a", 0, 0, 0], ["Pd", "4h", 0, 0.2603, 0.5], ["Pd", "8k", 0.25, 0.25, 0.25], ["Au", "4g", 0, 0.3289, 0], ["Au", "4i", 0, 0, 0.3408], ["Au", "4j", 0.5, 0, 0.1826]], "relaxed_in": "r²SCAN", "starting_structure": "a calculated one from the Alexandria database"}, "ground_state": {"method": "r²SCAN", "program": "our DFT code", "energy_above_hull_meV_per_atom": 72, "magnetic_order": "none"}, "run_times": {"this_property": ["Our DFT code, r²SCAN single point with Bader charges (13 atoms, 384 k-points): 20 s on 16 vCPUs (Intel Xeon)."]}}